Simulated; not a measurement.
{"formula": "MnPS3", "space_group": "P2_1/c", "property": "Bader charges", "method": {"name": "r²SCAN, with Bader's analysis of the density", "program": "our DFT code", "known_error": "In our tests on over 100 crystals, our DFT code's and VASP's mean charges of an element differed by 0.01 e in the median, and by about 0.3 e at most, in perchlorates, where our DFT code's match a calculation with all the electrons."}, "notes": ["A Bader charge is not an oxidation state: in a salt it's usually smaller, and in an alloy it also counts how the atoms share the space.", "Our own script averages the atoms' charges, and gives any maximum of the density on a bond between two like atoms of a non-metal or metalloid to those atoms.", "The remaining notes are on the crystal's structure and ground state.", "r²SCAN can choose the wrong magnetic order, or give one to a crystal that really has none."], "caution": "The crystal's structure or ground state is in some doubt; see the notes after the results.", "structure": {"cell": {"a": 6.437, "b": 5.841, "c": 12.31, "beta": 115.16}, "sites": [["Mn", "4e", 0.1909, 0.0148, 0.1664], ["P", "4e", 0.3465, 0.5668, 0.4213], ["S", "4e", 0.1509, 0.2032, 0.8301], ["S", "4e", 0.1625, 0.746, 0.4912], ["S", "4e", 0.4891, 0.7374, 0.8342]], "relaxed_in": "r²SCAN", "starting_structure": "a calculated one from the Open Quantum Materials Database"}, "values": {"mean_charges_e": {"Mn": 1.3, "P": 1.31, "S": -0.87}, "mean_basin_volumes_Å3": {"Mn": 11.9, "P": 10.9, "S": 27.3}}, "ground_state": {"method": "r²SCAN", "program": "our DFT code", "energy_above_hull_meV_per_atom": 40, "magnetic_order": "antiferromagnetic"}, "notes_on_the_results": {"notes": ["The remaining notes are on the crystal's structure and ground state.", "The crystal lies 40 meV per atom above another structure of this formula, one from the Materials Project in space group C2/m.", "Without a U, the gap in r²SCAN of a compound with moments on an open d shell can be several times too narrow."]}, "run_times": {"this_property": ["Our DFT code, r²SCAN single point with Bader charges (20 atoms, 100 k-points, spin-polarised): 33 s on 16 vCPUs (AMD EPYC)."]}}